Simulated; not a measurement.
{"formula": "BaAuZn2Sn", "space_group": "I4mm", "property": "Mössbauer parameters", "of": {"nucleus": "197Au"}, "method": {"name": "r²SCAN", "program": "dft", "known_error": "Those of linear gold(I) were 11 to 38% too small, and those of square-planar gold(III) up to 1.9 mm/s off, most of all where the measured one is near zero."}, "notes": ["Spin–orbit coupling is left out, which can move the gradients at and beside Au and Sn. In our tests it moved some heavy elements' by next to nothing, and Bi's in Bi₂Se₃ by over half.", "The line was fitted to shifts from −1.47 to +2.45 mm/s, so one outside that range may be further off."], "structure": {"cell": {"a": 4.633, "c": 11.234}, "sites": [["Ba", "2a", 0, 0, 0], ["Au", "2a", 0, 0, 0.3713], ["Zn", "4b", 0, 0.5, 0.257], ["Sn", "2a", 0, 0, 0.6242]], "relaxed_in": "r²SCAN", "starting_structure": "a calculated one from the Open Quantum Materials Database"}, "values": {"sites": {"Au": {"isomer_shift_mm_per_s": null, "quadrupole_splitting_mm_per_s": -0.45, "Vzz_1e21_V_per_m2": -4.23, "asymmetry": 0, "Vzz_axis": "along c (towards a neighbouring Sn)"}}}, "ground_state": {"method": "r²SCAN", "program": "dft", "energy_above_hull_meV_per_atom": 29, "magnetic_order": "none"}, "notes_on_the_results": {"notes": ["The parameters are for atoms at rest. Velocities are for the γ ray of 77.3 keV. The splitting has the sign of eQVzz, for the ground level's tabulated quadrupole moment Q of +547 mb (Stone, IAEA, INDC(NDS)-0833, 2021).", "At Au the isomer shift comes out as +4.45 mm/s.", "By Löwdin's projections in the DFT code, Au's d orbitals hold 9.73 electrons, and dxy + dx²−y² − (dxz + dyz)/2 − dz² is 0.00, with z along the axis of Vzz. These counts move charge from anions to cations, so they compare only between sites with like neighbours, and to about 0.03 electron. A positive imbalance makes Vzz more positive, but uneven p orbitals, which aren't counted, often outweigh it.", "The isomer shift is against a source in Pt, from the density at the nucleus by a straight line that is fitted to the measured shifts of 12 sites. It misses those by nearly a fifth of their range, so the shift isn't given as a value."]}, "run_times": {"this_property": ["r²SCAN single point with electric field gradients (5 atoms, 3,888 k-points): 1.8 min on 4 vCPUs (Intel Xeon).", "r²SCAN single point with electric field gradients on a coarser k-mesh as a check (5 atoms, 1,600 k-points): 23 s on 4 vCPUs (Intel Xeon).", "r²SCAN single point (5 atoms, 864 k-points): 27 s on 4 vCPUs (AMD EPYC).", "Together these used 11 vCPU-minutes."]}}